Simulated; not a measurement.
{"formula": "K2SmP2S7", "space_group": "C2", "property": "large polarons", "method": {"name": "r²SCAN+rVV10, by Fröhlich's model and Feynman's solution of it, from the band masses, the Born charges and the vibrations at Γ, with the response to a field in r²SCAN", "program": "our DFT code", "known_error": "In our tests on six simple semiconductors and halides, the electrons' coupling lay within 20% of the value that follows from measurements in five (listed by Devreese, arXiv:cond-mat/0004497) and was half of it in CuCl (whose measured phonon we took from memory), and holes, edges of d or f bands and compounds of Pb, Bi or Po weren't tested; none of those tests used our PAW files with 4f in the core."}, "notes": ["With 4f held in the core, the band edges are those of the other electrons, and the real crystal may have a 4f level between them.", "Masses are in electron masses, at the polar phonons' energy from each band edge, and α is the Fröhlich coupling. The model leaves out short-range forces, which can trap a carrier whatever its α.", "Here k is in the reciprocal vectors of the cell that is given.", "The remaining notes are on the crystal's structure and ground state.", "Sm is calculated as trivalent, with its 4f electrons held in the core, so their moment and levels are left out. Its PAW file is pslibrary's, regenerated with an added f projector that was set by agreement with VASP.", "Sm's empty 4f level may really lie below the conduction band, and narrow the gap.", "The gap in r²SCAN+rVV10 is usually too narrow, unless a real 4f level lies inside it."], "caution": "The crystal's structure or ground state is in some doubt; see the notes after the results.", "values": {"electron_frohlich_coupling": 3.23, "electron_polaron_binding_meV": 78, "electron_polaron_mass_m_e": 2.4, "hole_frohlich_coupling": 3.47, "hole_polaron_binding_meV": 84, "hole_polaron_mass_m_e": 3.2, "mean_longitudinal_polar_phonon_meV": 23}, "structure": {"cell": {"a": 22.51, "b": 6.695, "c": 8.484, "beta": 78.05}, "sites": [["K", "4c", 0.0263, 0, 0.2248], ["K", "4c", 0.1942, -0.0314, 0.637], ["Sm", "4c", 0.1558, 0.4847, 0.0482], ["P", "4c", 0.0304, 0.4971, 0.8796], ["P", "4c", 0.2004, 0.03, 0.226], ["S", "4c", 0.024, 0.4942, 0.279], ["S", "4c", 0.0819, 0.2483, 0.8832], ["S", "4c", 0.0821, 0.7446, 0.888], ["S", "4c", 0.2173, 0.4868, 0.7152], ["S", "4c", 0.1447, 0.7919, 0.2926], ["S", "4c", 0.1591, 0.276, 0.3401], ["S", "4c", 0.2166, 0.0917, 0.9824]], "relaxed_in": "r²SCAN+rVV10", "starting_structure": "a calculated one from the Materials Project"}, "ground_state": {"method": "r²SCAN+rVV10", "program": "our DFT code", "energy_above_hull_meV_per_atom": 0, "magnetic_order_without_4f_moments": "none"}, "notes_on_the_results": {"notes": ["ε∞ is 4.11 and ε₀ is 8.01, and 1/ε∞ − 1/ε₀, as a mean over directions, is 0.116. The longitudinal polar modes that screen most lie between 10 and 74 meV. One mean stands for them only roughly.", "Electrons, at a point near k = (0.5, 0, 0.43): the conductivity mass is 1.1, and α uses ⟨√m⟩² = 1.2. Summed over the polar modes, α is 3.23, and with a mean phonon of 23 meV the length √(ħ/2mω) is 11.9 Å. The polaron is bound by 78.1 meV, and its mass is 2.4. With the band's anisotropy, the coupling is taken to add to the polaron's mass as α = 3.63 would in a round band. By direction and band, the masses run from about 0.72 to 3.1 or more, so one mass stands for them only roughly.", "Holes, at a point near k = (0.57, 0, 0.24): the conductivity mass is 1.2, and α uses ⟨√m⟩² = 1.4. Summed over the polar modes, α is 3.47, and with a mean phonon of 23 meV the length √(ħ/2mω) is 11.0 Å. The polaron is bound by 84.1 meV, and its mass is 3.2. With the band's anisotropy, the coupling is taken to add to the polaron's mass as α = 4.21 would in a round band. By direction and band, the masses run from about 0.75 to 5.0 or more, so one mass stands for them only roughly.", "The remaining notes are on the crystal's structure and ground state.", "The crystal's relaxation moved far from the starting structure."]}, "run_times": {"this_property": ["Our DFT code, r²SCAN+rVV10 finite-difference Γ-point phonons with their ground state (24 atoms, 36 k-points): 95 min on 16 vCPUs (Intel Xeon).", "Our DFT code, r²SCAN DFPT permittivity and Born charges with their ground state (24 atoms, 36 k-points, 240-point k-mesh for the field's response in a reduced basis): 17 min on 16 vCPUs (Intel Xeon).", "Our DFT code, r²SCAN+rVV10 single point with band energies, 2 runs (24 atoms, 15 k-points, bands at 197 k-points): 34 to 95 s each on 16 vCPUs.", "Our DFT code, r²SCAN+rVV10 single point with band energies, 2 runs (24 atoms, 15 k-points, bands at 1 k-point): 26 s each on 4 vCPUs (Intel Xeon).", "Together these used 31 vCPU-hours."]}}